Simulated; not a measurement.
{"material": "Zn₀.₁₂₅Cd₀.₈₇₅Se₀.₈₇₅Te₀.₁₂₅/In₀.₁₈₇₅Al₀.₈₁₂₅P₀.₀₆₂₅Sb₀.₉₃₇₅ on GaSb(110)", "family": "junctions between semiconductors of different families", "design": {"substrate": "GaSb", "face": "110", "first": "Zn0.125Cd0.875Se0.875Te0.125", "second": "In0.1875Al0.8125P0.0625Sb0.9375"}, "junction": "Zn₀.₁₂₅Cd₀.₈₇₅Se₀.₈₇₅Te₀.₁₂₅/In₀.₁₈₇₅Al₀.₈₁₂₅P₀.₀₆₂₅Sb₀.₉₃₇₅ on GaSb(110)", "substrate": "GaSb", "face": "110", "method": "VASP. Each layer is strained to the substrate's lattice and relaxed in r²SCAN+rVV10. Its band edges are HSE06's, plus the shift that spin–orbit coupling gives the valence edge in r²SCAN. A superlattice of the two, relaxed in r²SCAN, lines them up. An alloy's conduction edge is the centre of its lowest unfolded valley. Its valence edge comes from the centre of its cell's three top levels, split again by the standard three-band formula, with its parents' calculated splitting under this strain and the cell's own strength of spin–orbit coupling.", "check_against_measurements": {"summary": "Against 14 measured junctions between families, the barrier for holes missed by 0.38 eV on average and by up to 0.75. Ten have germanium or its tin alloy as one side, six of them from one laboratory, and all ten steps came out too large in size. Only two join a III–V to a II–VI, and both came out about 0.2 eV too small. The other two, with silicon and copper chloride, came out 0.6 eV too small, and silicon-rich layers were left out of these rules after that was seen. Ten were measured on (001), where the offset depends on the interface's make-up, and all were calculated on (110). Barriers for electrons missed by 0.34 on average, their changes were no better than predicting none, and the gaps weren't scored.", "properties": {"barrier for holes": {"bar": "missed, with values 0.38 eV off on average against a bar of 0.34, though its error in a change is 0.17 where predicting no change has 0.49", "least_change_taken_as_resolved": "0.65 eV"}}, "failed": {"barrier for electrons": "an error in a change of 0.34 eV, against a bar of 0.17 and 0.33 for predicting no change"}}, "limits": "The atoms are at rest and the interfaces abrupt. Each layer is taken as coherent and uniform, whether or not it could be grown so. This method's gaps are mostly too small, by up to about 0.3 eV in cubic III–V compounds, 0.5 in cubic II–VI ones and 0.9 in ZnO, so it can close a narrow gap that is really open. Real interfaces between families mix and dope each other, which is left out. Against the centre of the top levels in cells of 256 atoms, in r²SCAN without spin–orbit coupling, an alloy's valence edge was mostly within 0.04 eV, but up to 0.12 too low in alloys of very unlike anions, whose highest, partly localised level lay up to 0.18 above it. The small cell also mixes the valleys, so the conduction edge can lie 0.3 eV above the cell's lowest level, and is then uncertain by about 0.1.", "definition": "A barrier is the step in energy that a carrier meets in passing from the first layer into the second, as the mean of the superlattice's two interfaces. For electrons it is the second layer's conduction edge less the first's, and for holes the first layer's valence edge less the second's.", "barriers_eV": {"HSE06": {"electrons": 1.049, "holes": -1.041}, "HSE06 with spin–orbit coupling": {"electrons": 1.049, "holes": -1.064}}, "alignment_as_calculated": "of type II, with electrons in the first layer and holes in the second, whose edges lie 0.23 eV apart (within the method's error of touching)", "first_layer": {"material": "Zn0.125Cd0.875Se0.875Te0.125", "cell": "one special quasirandom structure of 32 atoms", "unstrained_a_by_Vegards_law_A": 6.109, "mean_strain_in_plane_percent": 0.0, "strain_along_growth_axis_percent": 0.0, "mean_tensile_stress_in_plane_GPa": 0.1, "mean_bond_lengths_A": {"Cd–Se": 2.652, "Cd–Te": 2.783, "Zn–Se": 2.488, "Zn–Te": 2.626}, "band_gap_eV": {"HSE06": 1.446, "HSE06 with spin–orbit coupling": 1.289}, "HSE06_valleys_above_conduction_edge_eV": {"Γ": [0.0], "L": [1.73, 1.72, 1.7, 1.69], "X": [2.31, 2.31, 2.24], "Δ": [2.42, 2.42, 2.37]}, "splitting_of_top_two_valence_bands_from_its_parents_under_this_strain_eV": 0.0, "small_cells_own_highest_level_above_the_valence_edge_eV": 0.037, "structure_before_relaxing": {"cell_A": [[8.639, 0.0, 0.0], [0.0, 12.218, 0.0], [0.0, 0.0, 8.639]], "symbols": ["Zn", "Se", "Cd", "Se", "Cd", "Se", "Cd", "Se", "Cd", "Se", "Zn", "Se", "Cd", "Se", "Cd", "Te", "Cd", "Se", "Cd", "Se", "Cd", "Se", "Cd", "Se", "Cd", "Se", "Cd", "Se", "Cd", "Te", "Cd", "Se"], "positions_A": [[0.0, 0.0, 1.08], [0.0, 1.527, 3.24], [2.16, 3.054, 3.24], [2.16, 4.582, 1.08], [0.0, 0.0, 5.4], [0.0, 1.527, 7.56], [2.16, 3.054, 7.56], [2.16, 4.582, 5.4], [0.0, 6.109, 1.08], [0.0, 7.636, 3.24], [2.16, 9.164, 3.24], [2.16, 10.691, 1.08], [0.0, 6.109, 5.4], [0.0, 7.636, 7.56], [2.16, 9.164, 7.56], [2.16, 10.691, 5.4], [4.32, 0.0, 1.08], [4.32, 1.527, 3.24], [6.48, 3.054, 3.24], [6.48, 4.582, 1.08], [4.32, 0.0, 5.4], [4.32, 1.527, 7.56], [6.48, 3.054, 7.56], [6.48, 4.582, 5.4], [4.32, 6.109, 1.08], [4.32, 7.636, 3.24], [6.48, 9.164, 3.24], [6.48, 10.691, 1.08], [4.32, 6.109, 5.4], [4.32, 7.636, 7.56], [6.48, 9.164, 7.56], [6.48, 10.691, 5.4]]}, "structure_after_relaxing": {"cell_A": [[8.639, 0.0, 0.0], [0.0, 12.218, 0.0], [0.0, 0.0, 8.639]], "symbols": ["Zn", "Se", "Cd", "Se", "Cd", "Se", "Cd", "Se", "Cd", "Se", "Zn", "Se", "Cd", "Se", "Cd", "Te", "Cd", "Se", "Cd", "Se", "Cd", "Se", "Cd", "Se", "Cd", "Se", "Cd", "Se", "Cd", "Te", "Cd", "Se"], "positions_A": [[0.019, -0.017, 1.121], [-0.011, 1.441, 3.111], [2.124, 2.989, 3.222], [2.136, 4.546, 1.091], [-0.058, 0.097, 5.395], [-0.0, 1.42, 7.709], [2.135, 3.008, 7.574], [2.129, 4.517, 5.383], [0.012, 6.122, 1.103], [0.092, 7.719, 3.213], [2.125, 9.13, 3.135], [2.034, 10.724, 1.217], [0.02, 6.132, 5.351], [-0.023, 7.599, 7.557], [2.053, 9.207, 7.689], [2.148, 10.627, 5.292], [4.297, -0.048, 1.096], [4.335, 1.544, 3.214], [6.521, 3.023, 3.214], [6.503, 4.587, 1.102], [4.383, 0.061, 5.394], [4.333, 1.525, 7.59], [6.515, 3.044, 7.587], [6.508, 4.555, 5.376], [4.306, 6.039, 1.193], [4.211, 7.758, 3.205], [6.491, 9.185, 3.201], [6.606, 10.82, 1.102], [4.296, 6.056, 5.267], [4.346, 7.64, 7.568], [6.592, 9.29, 7.587], [6.496, 10.712, 5.371]]}}, "second_layer": {"material": "In0.1875Al0.8125P0.0625Sb0.9375", "cell": "one special quasirandom structure of 32 atoms", "unstrained_a_by_Vegards_law_A": 6.189, "mean_strain_in_plane_percent": -1.29, "strain_along_growth_axis_percent": 0.71, "mean_tensile_stress_in_plane_GPa": -1.5, "mean_bond_lengths_A": {"Al–P": 2.426, "Al–Sb": 2.656, "In–P": 2.591, "In–Sb": 2.783}, "band_gap_eV": {"HSE06": 1.455, "HSE06 with spin–orbit coupling": 1.274}, "HSE06_valleys_above_conduction_edge_eV": {"X": [0.2, 0.15, 0.0], "Δ": [0.18, 0.17, 0.02], "L": [0.34, 0.33, 0.15, 0.15], "Γ": [0.4]}, "splitting_of_top_two_valence_bands_from_its_parents_under_this_strain_eV": 0.104, "small_cells_own_highest_level_above_the_valence_edge_eV": -0.01, "structure_before_relaxing": {"cell_A": [[8.639, 0.0, 0.0], [0.0, 12.218, 0.0], [0.0, 0.0, 8.821]], "symbols": ["In", "Sb", "Al", "Sb", "Al", "Sb", "Al", "Sb", "In", "Sb", "Al", "Sb", "Al", "Sb", "Al", "Sb", "Al", "Sb", "Al", "Sb", "Al", "Sb", "Al", "Sb", "Al", "Sb", "Al", "Sb", "Al", "P", "In", "Sb"], "positions_A": [[0.0, 0.0, 1.103], [0.0, 1.527, 3.308], [2.16, 3.054, 3.308], [2.16, 4.582, 1.103], [0.0, 0.0, 5.513], [0.0, 1.527, 7.719], [2.16, 3.054, 7.719], [2.16, 4.582, 5.513], [0.0, 6.109, 1.103], [0.0, 7.636, 3.308], [2.16, 9.164, 3.308], [2.16, 10.691, 1.103], [0.0, 6.109, 5.513], [0.0, 7.636, 7.719], [2.16, 9.164, 7.719], [2.16, 10.691, 5.513], [4.32, 0.0, 1.103], [4.32, 1.527, 3.308], [6.48, 3.054, 3.308], [6.48, 4.582, 1.103], [4.32, 0.0, 5.513], [4.32, 1.527, 7.719], [6.48, 3.054, 7.719], [6.48, 4.582, 5.513], [4.32, 6.109, 1.103], [4.32, 7.636, 3.308], [6.48, 9.164, 3.308], [6.48, 10.691, 1.103], [4.32, 6.109, 5.513], [4.32, 7.636, 7.719], [6.48, 9.164, 7.719], [6.48, 10.691, 5.513]]}, "structure_after_relaxing": {"cell_A": [[8.639, 0.0, 0.0], [0.0, 12.218, 0.0], [0.0, 0.0, 8.815]], "symbols": ["In", "Sb", "Al", "Sb", "Al", "Sb", "Al", "Sb", "In", "Sb", "Al", "Sb", "Al", "Sb", "Al", "Sb", "Al", "Sb", "Al", "Sb", "Al", "Sb", "Al", "Sb", "Al", "Sb", "Al", "Sb", "Al", "P", "In", "Sb"], "positions_A": [[0.029, -0.004, 1.095], [0.008, 1.621, 3.386], [2.21, 3.11, 3.328], [2.268, 4.524, 1.082], [0.03, -0.005, 5.513], [-0.001, 1.586, 7.627], [2.185, 3.063, 7.685], [2.198, 4.613, 5.524], [0.003, 6.105, 1.12], [0.002, 7.702, 3.398], [2.204, 9.17, 3.332], [2.271, 10.556, 1.07], [0.006, 6.093, 5.504], [0.085, 7.637, 7.631], [2.342, 9.031, 7.686], [2.203, 10.652, 5.543], [4.302, 0.019, 1.112], [4.307, 1.517, 3.313], [6.423, 3.113, 3.331], [6.355, 4.549, 1.075], [4.306, 0.027, 5.499], [4.32, 1.495, 7.706], [6.451, 3.069, 7.688], [6.428, 4.638, 5.537], [4.293, 6.222, 0.946], [4.314, 7.576, 3.315], [6.436, 9.157, 3.336], [6.384, 10.642, 1.165], [4.295, 6.226, 5.664], [4.231, 7.538, 7.703], [6.324, 9.066, 7.683], [6.459, 10.74, 5.447]]}}, "superlattice_before_relaxing": {"cell_A": [[8.639, 0.0, 0.0], [0.0, 12.218, 0.0], [0.0, 0.0, 34.909]], "symbols": ["Zn", "Se", "Cd", "Se", "Cd", "Se", "Cd", "Se", "Cd", "Se", "Zn", "Se", "Cd", "Se", "Cd", "Te", "Cd", "Se", "Cd", "Se", "Cd", "Se", "Cd", "Se", "Cd", "Se", "Cd", "Se", "Cd", "Te", "Cd", "Se", "Zn", "Se", "Cd", "Se", "Cd", "Se", "Cd", "Se", "Cd", "Se", "Zn", "Se", "Cd", "Se", "Cd", "Te", "Cd", "Se", "Cd", "Se", "Cd", "Se", "Cd", "Se", "Cd", "Se", "Cd", "Se", "Cd", "Te", "Cd", "Se", "In", "Sb", "Al", "Sb", "Al", "Sb", "Al", "Sb", "In", "Sb", "Al", "Sb", "Al", "Sb", "Al", "Sb", "Al", "Sb", "Al", "Sb", "Al", "Sb", "Al", "Sb", "Al", "Sb", "Al", "Sb", "Al", "P", "In", "Sb", "In", "Sb", "Al", "Sb", "Al", "Sb", "Al", "Sb", "In", "Sb", "Al", "Sb", "Al", "Sb", "Al", "Sb", "Al", "Sb", "Al", "Sb", "Al", "Sb", "Al", "Sb", "Al", "Sb", "Al", "Sb", "Al", "P", "In", "Sb"], "positions_A": [[0.019, 12.201, 1.121], [8.629, 1.441, 3.111], [2.124, 2.989, 3.222], [2.136, 4.546, 1.091], [8.582, 0.097, 5.395], [8.639, 1.42, 7.709], [2.135, 3.008, 7.574], [2.129, 4.517, 5.383], [0.012, 6.122, 1.103], [0.092, 7.719, 3.213], [2.125, 9.13, 3.135], [2.034, 10.724, 1.217], [0.02, 6.132, 5.351], [8.616, 7.599, 7.557], [2.053, 9.207, 7.689], [2.148, 10.627, 5.292], [4.297, 12.17, 1.096], [4.335, 1.544, 3.214], [6.521, 3.023, 3.214], [6.503, 4.587, 1.102], [4.383, 0.061, 5.394], [4.333, 1.525, 7.59], [6.515, 3.044, 7.587], [6.508, 4.555, 5.376], [4.306, 6.039, 1.193], [4.211, 7.758, 3.205], [6.491, 9.185, 3.201], [6.606, 10.82, 1.102], [4.296, 6.056, 5.267], [4.346, 7.64, 7.568], [6.592, 9.29, 7.587], [6.496, 10.712, 5.371], [0.019, 12.201, 9.76], [8.629, 1.441, 11.75], [2.124, 2.989, 11.861], [2.136, 4.546, 9.731], [8.582, 0.097, 14.035], [8.639, 1.42, 16.349], [2.135, 3.008, 16.214], [2.129, 4.517, 14.022], [0.012, 6.122, 9.742], [0.092, 7.719, 11.852], [2.125, 9.13, 11.774], [2.034, 10.724, 9.857], [0.02, 6.132, 13.991], [8.616, 7.599, 16.197], [2.053, 9.207, 16.329], [2.148, 10.627, 13.932], [4.297, 12.17, 9.735], [4.335, 1.544, 11.854], [6.521, 3.023, 11.853], [6.503, 4.587, 9.741], [4.383, 0.061, 14.034], [4.333, 1.525, 16.23], [6.515, 3.044, 16.227], [6.508, 4.555, 14.016], [4.306, 6.039, 9.833], [4.211, 7.758, 11.844], [6.491, 9.185, 11.841], [6.606, 10.82, 9.742], [4.296, 6.056, 13.906], [4.346, 7.64, 16.208], [6.592, 9.29, 16.227], [6.496, 10.712, 14.01], [0.029, 12.214, 18.374], [0.008, 1.621, 20.665], [2.21, 3.11, 20.607], [2.268, 4.524, 18.361], [0.03, 12.213, 22.792], [8.638, 1.586, 24.906], [2.185, 3.063, 24.964], [2.198, 4.613, 22.803], [0.003, 6.105, 18.399], [0.002, 7.702, 20.677], [2.204, 9.17, 20.611], [2.271, 10.556, 18.348], [0.006, 6.093, 22.783], [0.085, 7.637, 24.91], [2.342, 9.031, 24.965], [2.203, 10.652, 22.822], [4.302, 0.019, 18.391], [4.307, 1.517, 20.592], [6.423, 3.113, 20.609], [6.355, 4.549, 18.354], [4.306, 0.027, 22.778], [4.32, 1.495, 24.985], [6.451, 3.069, 24.967], [6.428, 4.638, 22.816], [4.293, 6.222, 18.225], [4.314, 7.576, 20.594], [6.436, 9.157, 20.615], [6.384, 10.642, 18.444], [4.295, 6.226, 22.943], [4.231, 7.538, 24.982], [6.324, 9.066, 24.962], [6.459, 10.74, 22.726], [0.029, 12.214, 27.189], [0.008, 1.621, 29.48], [2.21, 3.11, 29.422], [2.268, 4.524, 27.176], [0.03, 12.213, 31.607], [8.638, 1.586, 33.721], [2.185, 3.063, 33.779], [2.198, 4.613, 31.618], [0.003, 6.105, 27.214], [0.002, 7.702, 29.492], [2.204, 9.17, 29.426], [2.271, 10.556, 27.164], [0.006, 6.093, 31.598], [0.085, 7.637, 33.725], [2.342, 9.031, 33.78], [2.203, 10.652, 31.637], [4.302, 0.019, 27.206], [4.307, 1.517, 29.407], [6.423, 3.113, 29.425], [6.355, 4.549, 27.169], [4.306, 0.027, 31.593], [4.32, 1.495, 33.8], [6.451, 3.069, 33.782], [6.428, 4.638, 31.631], [4.293, 6.222, 27.04], [4.314, 7.576, 29.409], [6.436, 9.157, 29.43], [6.384, 10.642, 27.259], [4.295, 6.226, 31.758], [4.231, 7.538, 33.797], [6.324, 9.066, 33.777], [6.459, 10.74, 31.542]]}, "superlattice_after_relaxing": {"cell_A": [[8.639, 0.0, 0.0], [0.0, 12.218, 0.0], [0.0, 0.0, 34.909]], "symbols": ["Zn", "Se", "Cd", "Se", "Cd", "Se", "Cd", "Se", "Cd", "Se", "Zn", "Se", "Cd", "Se", "Cd", "Te", "Cd", "Se", "Cd", "Se", "Cd", "Se", "Cd", "Se", "Cd", "Se", "Cd", "Se", "Cd", "Te", "Cd", "Se", "Zn", "Se", "Cd", "Se", "Cd", "Se", "Cd", "Se", "Cd", "Se", "Zn", "Se", "Cd", "Se", "Cd", "Te", "Cd", "Se", "Cd", "Se", "Cd", "Se", "Cd", "Se", "Cd", "Se", "Cd", "Se", "Cd", "Te", "Cd", "Se", "In", "Sb", "Al", "Sb", "Al", "Sb", "Al", "Sb", "In", "Sb", "Al", "Sb", "Al", "Sb", "Al", "Sb", "Al", "Sb", "Al", "Sb", "Al", "Sb", "Al", "Sb", "Al", "Sb", "Al", "Sb", "Al", "P", "In", "Sb", "In", "Sb", "Al", "Sb", "Al", "Sb", "Al", "Sb", "In", "Sb", "Al", "Sb", "Al", "Sb", "Al", "Sb", "Al", "Sb", "Al", "Sb", "Al", "Sb", "Al", "Sb", "Al", "Sb", "Al", "Sb", "Al", "P", "In", "Sb"], "positions_A": [[0.025, 12.029, 1.0], [8.638, 1.263, 3.037], [2.149, 2.799, 3.127], [2.215, 4.453, 1.014], [8.598, -0.062, 5.333], [8.648, 1.257, 7.641], [2.15, 2.842, 7.499], [2.139, 4.329, 5.293], [0.025, 5.999, 1.021], [0.108, 7.516, 3.204], [2.161, 8.893, 3.017], [2.1, 10.464, 1.04], [0.034, 5.946, 5.342], [8.628, 7.43, 7.527], [2.068, 9.042, 7.57], [2.154, 10.447, 5.154], [4.298, 12.09, 1.008], [4.348, 1.359, 3.212], [6.514, 2.852, 3.085], [6.421, 4.522, 0.989], [4.391, -0.131, 5.388], [4.339, 1.349, 7.569], [6.516, 2.876, 7.501], [6.525, 4.365, 5.272], [4.279, 6.191, 0.753], [4.238, 7.533, 3.061], [6.502, 8.975, 3.178], [6.572, 10.639, 1.096], [4.311, 5.857, 5.148], [4.349, 7.447, 7.464], [6.589, 9.107, 7.525], [6.516, 10.54, 5.317], [0.022, 12.031, 9.684], [8.632, 1.271, 11.669], [2.135, 2.81, 11.785], [2.15, 4.376, 9.661], [8.586, -0.089, 13.947], [8.619, 1.478, 16.106], [2.168, 3.01, 16.228], [2.14, 4.361, 13.929], [0.018, 5.942, 9.707], [0.09, 7.551, 11.808], [2.115, 8.968, 11.686], [2.038, 10.547, 9.76], [0.024, 5.954, 13.948], [8.614, 7.491, 16.126], [2.08, 9.087, 16.324], [2.145, 10.43, 13.866], [4.299, 12.004, 9.726], [4.34, 1.357, 11.864], [6.516, 2.848, 11.773], [6.499, 4.416, 9.662], [4.377, -0.148, 14.047], [4.328, 1.388, 16.242], [6.461, 3.059, 16.215], [6.49, 4.419, 13.91], [4.31, 5.892, 9.77], [4.207, 7.597, 11.801], [6.49, 9.016, 11.767], [6.606, 10.649, 9.672], [4.287, 5.9, 13.87], [4.341, 7.417, 16.26], [6.554, 9.167, 16.21], [6.497, 10.527, 13.945], [-0.013, 12.416, 18.462], [0.005, 1.778, 20.777], [2.197, 3.255, 20.716], [2.224, 4.616, 18.466], [0.027, 12.346, 22.876], [8.633, 1.747, 24.976], [2.177, 3.23, 25.044], [2.198, 4.786, 22.888], [-0.015, 6.228, 18.461], [-0.001, 7.904, 20.685], [2.197, 9.383, 20.688], [2.233, 10.806, 18.458], [0.005, 6.27, 22.8], [0.084, 7.8, 24.94], [2.337, 9.194, 25.062], [2.206, 10.809, 22.925], [4.322, 0.171, 18.356], [4.308, 1.668, 20.588], [6.433, 3.243, 20.766], [6.407, 4.591, 18.505], [4.299, 0.193, 22.796], [4.316, 1.666, 25.007], [6.451, 3.237, 25.058], [6.423, 4.821, 22.921], [4.325, 6.162, 18.585], [4.313, 7.782, 20.73], [6.437, 9.37, 20.634], [6.396, 10.793, 18.41], [4.29, 6.409, 23.048], [4.227, 7.711, 25.073], [6.324, 9.233, 25.029], [6.447, 10.899, 22.785], [0.024, 12.383, 27.271], [0.001, 1.809, 29.552], [2.211, 3.279, 29.51], [2.264, 4.687, 27.257], [0.025, 12.424, 31.683], [8.643, 1.569, 33.952], [2.136, 3.147, 33.88], [2.18, 4.751, 31.732], [-0.003, 6.265, 27.246], [-0.003, 7.865, 29.525], [2.201, 9.332, 29.518], [2.265, 10.723, 27.255], [-0.001, 6.247, 31.619], [0.098, 7.703, 33.795], [2.274, 9.202, 33.832], [2.178, 10.847, 31.714], [4.296, 0.187, 27.229], [4.301, 1.679, 29.429], [6.409, 3.281, 29.519], [6.348, 4.712, 27.26], [4.294, 0.214, 31.626], [4.317, 1.669, 33.821], [6.502, 3.154, 33.887], [6.43, 4.778, 31.748], [4.288, 6.381, 27.102], [4.31, 7.732, 29.448], [6.428, 9.321, 29.501], [6.377, 10.81, 27.327], [4.283, 6.391, 31.779], [4.216, 7.812, 33.704], [6.39, 9.194, 33.767], [6.463, 10.941, 31.595]]}, "run_times": ["r²SCAN+rVV10 relaxation of a strained layer in VASP, 2 runs (32 atoms): 2,165 to 2,402 s each on 16 vCPUs (AMD EPYC, Intel Xeon).", "r²SCAN and HSE06 levels of a strained layer in VASP, 2 runs (32 atoms): 773 to 1,731 s each on 16 vCPUs (AMD EPYC).", "r²SCAN levels of a strained layer, without and with spin–orbit coupling, in VASP, 2 runs (32 atoms): 398 to 980 s each on 16 vCPUs (AMD EPYC).", "r²SCAN relaxation of the superlattice in VASP, 2 runs (128 atoms): 5,193 to 6,126 s each on 60 vCPUs (Intel Xeon)."]}